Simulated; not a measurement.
{"formula": "RbFe2Cl8", "space_group": "C2/m", "property": "electric field gradients and quadrupole couplings", "method": {"name": "r²SCAN+U+rVV10 (U = 2.5 eV on Fe)", "program": "dft", "known_error": "In our tests on 74 crystals, none a known magnet or with a U, 83 quadrupole couplings lay typically 10% from the measured ones, but small ones can be far off, and in four salts with nearly degenerate d orbitals Fe's Mössbauer splittings were mostly 1.6 to 3 times too large."}, "notes": ["The gradients are for atoms at rest. Vzz is the tensor's principal value of largest size. A coupling is the size of eQVzz/h, for the isotope's tabulated quadrupole moment Q (Stone, IAEA, INDC(NDS)-0833, 2021). A site's number counts its element's sites in the structure's order.", "The gradients are those of the magnetic state, whose order, uneven filling of the orbitals or slight distortion can give a site a gradient or an asymmetry that the structure's symmetry forbids. Where it makes a site's atoms differ, the largest is given. An NQR line leaves out the hyperfine field of that order, which would split it.", "The remaining notes are on the crystal's structure and ground state.", "r²SCAN+U+rVV10 can choose the wrong magnetic order, or give one to a crystal that really has none."], "caution": "Some of these results are doubtful; see the notes after them.", "values": {"sites": {"Rb": {"Vzz_1e21_V_per_m2": 2.33, "asymmetry": 0.59, "isotope": "87Rb", "quadrupole_coupling_size_MHz": 7.51, "highest_NQR_line_MHz": 3.96}, "Fe": {"Vzz_1e21_V_per_m2": 5.17, "asymmetry": 0.27}, "Cl1": {"Vzz_1e21_V_per_m2": 9.68, "asymmetry": 0.19, "Vzz_axis": "towards a neighbouring Fe", "isotope": "35Cl", "quadrupole_coupling_size_MHz": 19.1, "highest_NQR_line_MHz": 9.62}, "Cl2": {"Vzz_1e21_V_per_m2": 9.79, "asymmetry": 0.29, "Vzz_axis": "towards a neighbouring Fe", "isotope": "35Cl", "quadrupole_coupling_size_MHz": 19.3, "highest_NQR_line_MHz": 9.8}, "Cl3": {"Vzz_1e21_V_per_m2": 17.5, "asymmetry": 0.31, "Vzz_axis": "at 24° to its shortest bond (to Fe)", "isotope": "35Cl", "quadrupole_coupling_size_MHz": 34.6, "highest_NQR_line_MHz": 17.6}}}, "structure": {"cell": {"a": 13.062, "b": 6.225, "c": 8.411, "beta": 111.8}, "sites": [["Rb", "2a", 0, 0, 0], ["Fe", "4i", 0.2018, 0, 0.674], ["Cl", "4i", 0.1773, 0, 0.4031], ["Cl", "4i", 0.3767, 0, 0.8391], ["Cl", "8j", 0.1132, 0.2624, 0.7436]], "relaxed_in": "r²SCAN+U+rVV10 (U = 2.5 eV on Fe)", "starting_structure": "a calculated one from the Alexandria database"}, "ground_state": {"method": "r²SCAN+U+rVV10", "program": "dft", "energy_above_hull_meV_per_atom": 98, "magnetic_order": "antiferromagnetic"}, "notes_on_the_results": {"notes": ["By Löwdin's projections, Cl1's p orbital along the axis of Vzz holds 1.75 electrons, and the two across it 1.90 each on average; Cl2's p orbital along the axis of Vzz holds 1.74 electrons, and the two across it 1.90 each on average; Cl3's p orbital along the axis of Vzz holds 1.61 electrons, and the two across it 1.90 each on average. These counts move charge from anions to cations, so they compare only between sites with like neighbours, and to about 0.03 electron. In our tests such counts followed large changes of a gradient, but not always those of about 10%.", "At Rb and Fe, a coarser mesh of k-points may change the gradient by up to a quarter, or by 0.04 × 10²¹ V/m² where it is small.", "The remaining notes are on the crystal's structure and ground state.", "The electrons with a U may settle in several states, and this is the lowest that a search found in this cell.", "The ground state's Fermi level lies about 0.6 eV below a gap of about 1.9 eV, with 1 hole between them for every 11 atoms.", "The crystal comes out as a metal with its U, which suits insulators: a U favours moments, and an order of charges or orbitals that would open a gap can be missed."]}, "run_times": {"this_property": ["r²SCAN+U+rVV10 single point with electric field gradients, 2 runs (11 atoms, spin-polarised): 75 s (576 k-points) and 94 s (288 k-points) on 16 vCPUs (AMD EPYC).", "r²SCAN+U+rVV10 single point (11 atoms, 288 k-points, spin-polarised): 48 s on 16 vCPUs (AMD EPYC).", "Together these used 58 vCPU-minutes."]}}